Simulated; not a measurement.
{"series": "dissociative adsorption, as the face changes (reaction: SiH₄(g) → SiH₃* + H*; crystal: Ge; cover of the other sites: H)", "what_changes": "the face", "about": "These values are gathered from the members' own records, and the series may have further members that aren't given here. A pair of members is compared in the methods that have both. The methods disagree on it if two put it in opposite orders, each by more than any stated margin, and it's otherwise too close to tell if one is within that margin. Signs are counted likewise. A percentage is null where the mean size is within the margin. Agreement between methods doesn't show that they're right.", "quantities": [{"quantity": "the barrier from the lowest earlier minimum on the surface to the saddle, in eV", "methods_and_checks": ["Plane-wave PAW DFT on slabs in the DFT code, with no zero-point terms. A learned potential proposed the structures, r²SCAN+rVV10 converged them, and any other method is a single point on those. This sort of step missed our check against measurements. Against 3 measured activation energies of hydrides' and HCl's sticking on Si(001) and Ge(001), with zero-point terms added and the lowest of our mechanisms for each, r²SCAN+rVV10 was off by 0.33 eV on average (98% of their mean size), and too low in each. On the same structures the error was 0.26 eV (77%) in HSE06-D3(BJ), 0.21 eV (62%) in rev-vdW-DF2, 0.19 eV (57%) in RPBE. An apparent activation energy of sticking is only a rough measure of the saddle's energy from the gas. RPBE has no dispersion term, so can put a state that dispersion binds, as it does a large adsorbed molecule, far too high. The methods' agreement is therefore also counted without it. A value “on a cluster” is a hybrid's on the slab, corrected to the named method on a cluster that is cut from it, and so isn't independent of that hybrid's."], "members": [{"member": "(001)-2×1, at the two atoms of one dimer (bare Ge and bare Ge)", "r²SCAN+rVV10": 0.53, "HSE06-D3(BJ)": 0.62, "rev-vdW-DF2": 0.67, "RPBE": 0.52, "ωB97M-V on a cluster": 0.8}, {"member": "(110), at two bonded surface atoms (bare Ge and bare Ge)", "r²SCAN+rVV10": 0.71, "CCSD(T) on a cluster": 0.89, "HSE06-D3(BJ)": 0.79, "rev-vdW-DF2": 0.87, "RPBE": 0.85, "ωB97M-V on a cluster": 0.93}], "agreement": {"margin": 0.03, "all methods but RPBE and ωB97M-V on a cluster and CCSD(T) on a cluster": {"on_each_member's_sign": {"agree": 2, "disagree": 0}, "on_each_pair's_order": {"agree": 1, "disagree": 0}}, "all methods": {"on_each_member's_sign": {"agree": 2, "disagree": 0}, "on_each_pair's_order": {"agree": 1, "disagree": 0}}, "HSE06-D3(BJ) against r²SCAN+rVV10": {"on_each_member's_sign": {"agree": 2, "disagree": 0}, "on_each_pair's_order": {"agree": 1, "disagree": 0}, "mean_difference": 0.085, "mean_absolute_difference_as_percent_of_the_mean_size": 13.7, "mean_absolute_difference_in_changes_between_members_as_percent_of_their_mean_size": 5.6}, "rev-vdW-DF2 against r²SCAN+rVV10": {"on_each_member's_sign": {"agree": 2, "disagree": 0}, "on_each_pair's_order": {"agree": 1, "disagree": 0}, "mean_difference": 0.15, "mean_absolute_difference_as_percent_of_the_mean_size": 24.2, "mean_absolute_difference_in_changes_between_members_as_percent_of_their_mean_size": 11.1}, "RPBE against r²SCAN+rVV10": {"on_each_member's_sign": {"agree": 2, "disagree": 0}, "on_each_pair's_order": {"agree": 1, "disagree": 0}, "mean_difference": 0.065, "mean_absolute_difference_as_percent_of_the_mean_size": 12.1, "mean_absolute_difference_in_changes_between_members_as_percent_of_their_mean_size": 83.3}, "ωB97M-V on a cluster against r²SCAN+rVV10": {"on_each_member's_sign": {"agree": 2, "disagree": 0}, "on_each_pair's_order": {"agree": 1, "disagree": 0}, "mean_difference": 0.245, "mean_absolute_difference_as_percent_of_the_mean_size": 39.5, "mean_absolute_difference_in_changes_between_members_as_percent_of_their_mean_size": 27.8}}}, {"quantity": "the largest rise on the whole way from the reactants to the products, any desorption included, in eV", "methods_and_checks": ["Plane-wave PAW DFT on slabs in the DFT code, with no zero-point terms. A learned potential proposed the structures, r²SCAN+rVV10 converged them, and any other method is a single point on those. This sort of step missed our check against measurements. Against 3 measured activation energies of hydrides' and HCl's sticking on Si(001) and Ge(001), with zero-point terms added and the lowest of our mechanisms for each, r²SCAN+rVV10 was off by 0.33 eV on average (98% of their mean size), and too low in each. On the same structures the error was 0.26 eV (77%) in HSE06-D3(BJ), 0.21 eV (62%) in rev-vdW-DF2, 0.19 eV (57%) in RPBE. An apparent activation energy of sticking is only a rough measure of the saddle's energy from the gas. RPBE has no dispersion term, so can put a state that dispersion binds, as it does a large adsorbed molecule, far too high. The methods' agreement is therefore also counted without it. A value “on a cluster” is a hybrid's on the slab, corrected to the named method on a cluster that is cut from it, and so isn't independent of that hybrid's."], "members": [{"member": "(001)-2×1, at the two atoms of one dimer (bare Ge and bare Ge)", "r²SCAN+rVV10": 0.53, "HSE06-D3(BJ)": 0.62, "rev-vdW-DF2": 0.67, "RPBE": 0.72, "ωB97M-V on a cluster": 0.8}, {"member": "(110), at two bonded surface atoms (bare Ge and bare Ge)", "r²SCAN+rVV10": 0.71, "CCSD(T) on a cluster": 0.89, "HSE06-D3(BJ)": 0.79, "rev-vdW-DF2": 0.87, "RPBE": 1.03, "ωB97M-V on a cluster": 0.93}], "agreement": {"margin": 0.03, "all methods but RPBE and ωB97M-V on a cluster and CCSD(T) on a cluster": {"on_each_member's_sign": {"agree": 2, "disagree": 0}, "on_each_pair's_order": {"agree": 1, "disagree": 0}}, "all methods": {"on_each_member's_sign": {"agree": 2, "disagree": 0}, "on_each_pair's_order": {"agree": 1, "disagree": 0}}, "HSE06-D3(BJ) against r²SCAN+rVV10": {"on_each_member's_sign": {"agree": 2, "disagree": 0}, "on_each_pair's_order": {"agree": 1, "disagree": 0}, "mean_difference": 0.085, "mean_absolute_difference_as_percent_of_the_mean_size": 13.7, "mean_absolute_difference_in_changes_between_members_as_percent_of_their_mean_size": 5.6}, "rev-vdW-DF2 against r²SCAN+rVV10": {"on_each_member's_sign": {"agree": 2, "disagree": 0}, "on_each_pair's_order": {"agree": 1, "disagree": 0}, "mean_difference": 0.15, "mean_absolute_difference_as_percent_of_the_mean_size": 24.2, "mean_absolute_difference_in_changes_between_members_as_percent_of_their_mean_size": 11.1}, "RPBE against r²SCAN+rVV10": {"on_each_member's_sign": {"agree": 2, "disagree": 0}, "on_each_pair's_order": {"agree": 1, "disagree": 0}, "mean_difference": 0.255, "mean_absolute_difference_as_percent_of_the_mean_size": 41.1, "mean_absolute_difference_in_changes_between_members_as_percent_of_their_mean_size": 72.2}, "ωB97M-V on a cluster against r²SCAN+rVV10": {"on_each_member's_sign": {"agree": 2, "disagree": 0}, "on_each_pair's_order": {"agree": 1, "disagree": 0}, "mean_difference": 0.245, "mean_absolute_difference_as_percent_of_the_mean_size": 39.5, "mean_absolute_difference_in_changes_between_members_as_percent_of_their_mean_size": 27.8}}}, {"quantity": "the saddle's energy from the gas, in eV", "methods_and_checks": ["Plane-wave PAW DFT on slabs in the DFT code, with no zero-point terms. A learned potential proposed the structures, r²SCAN+rVV10 converged them, and any other method is a single point on those. This sort of step missed our check against measurements. Against 3 measured activation energies of hydrides' and HCl's sticking on Si(001) and Ge(001), with zero-point terms added and the lowest of our mechanisms for each, r²SCAN+rVV10 was off by 0.33 eV on average (98% of their mean size), and too low in each. On the same structures the error was 0.26 eV (77%) in HSE06-D3(BJ), 0.21 eV (62%) in rev-vdW-DF2, 0.19 eV (57%) in RPBE. An apparent activation energy of sticking is only a rough measure of the saddle's energy from the gas. RPBE has no dispersion term, so can put a state that dispersion binds, as it does a large adsorbed molecule, far too high. The methods' agreement is therefore also counted without it. A value “on a cluster” is a hybrid's on the slab, corrected to the named method on a cluster that is cut from it, and so isn't independent of that hybrid's."], "members": [{"member": "(001)-2×1, at the two atoms of one dimer (bare Ge and bare Ge)", "r²SCAN+rVV10": 0.2, "HSE06-D3(BJ)": 0.17, "rev-vdW-DF2": 0.38, "RPBE": 0.72, "ωB97M-V on a cluster": 0.37}, {"member": "(110), at two bonded surface atoms (bare Ge and bare Ge)", "r²SCAN+rVV10": 0.42, "CCSD(T) on a cluster": 0.57, "HSE06-D3(BJ)": 0.36, "rev-vdW-DF2": 0.63, "RPBE": 1.03, "ωB97M-V on a cluster": 0.56}], "agreement": {"margin": 0.03, "all methods but RPBE and ωB97M-V on a cluster and CCSD(T) on a cluster": {"on_each_member's_sign": {"agree": 2, "disagree": 0}, "on_each_pair's_order": {"agree": 1, "disagree": 0}}, "all methods": {"on_each_member's_sign": {"agree": 2, "disagree": 0}, "on_each_pair's_order": {"agree": 1, "disagree": 0}}, "HSE06-D3(BJ) against r²SCAN+rVV10": {"on_each_member's_sign": {"agree": 2, "disagree": 0}, "on_each_pair's_order": {"agree": 1, "disagree": 0}, "mean_difference": -0.045, "mean_absolute_difference_as_percent_of_the_mean_size": 14.5, "mean_absolute_difference_in_changes_between_members_as_percent_of_their_mean_size": 13.6}, "rev-vdW-DF2 against r²SCAN+rVV10": {"on_each_member's_sign": {"agree": 2, "disagree": 0}, "on_each_pair's_order": {"agree": 1, "disagree": 0}, "mean_difference": 0.195, "mean_absolute_difference_as_percent_of_the_mean_size": 62.9, "mean_absolute_difference_in_changes_between_members_as_percent_of_their_mean_size": 13.6}, "RPBE against r²SCAN+rVV10": {"on_each_member's_sign": {"agree": 2, "disagree": 0}, "on_each_pair's_order": {"agree": 1, "disagree": 0}, "mean_difference": 0.565, "mean_absolute_difference_as_percent_of_the_mean_size": 182.3, "mean_absolute_difference_in_changes_between_members_as_percent_of_their_mean_size": 40.9}, "ωB97M-V on a cluster against r²SCAN+rVV10": {"on_each_member's_sign": {"agree": 2, "disagree": 0}, "on_each_pair's_order": {"agree": 1, "disagree": 0}, "mean_difference": 0.155, "mean_absolute_difference_as_percent_of_the_mean_size": 50.0, "mean_absolute_difference_in_changes_between_members_as_percent_of_their_mean_size": 13.6}}}, {"quantity": "the adsorption energy, in eV", "methods_and_checks": ["Plane-wave PAW DFT on slabs in the DFT code, with no zero-point terms. A learned potential proposed the structures, r²SCAN+rVV10 converged them, and any other method is a single point on those. This sort of step missed our check against measurements. Against 3 measured activation energies of hydrides' and HCl's sticking on Si(001) and Ge(001), with zero-point terms added and the lowest of our mechanisms for each, r²SCAN+rVV10 was off by 0.33 eV on average (98% of their mean size), and too low in each. On the same structures the error was 0.26 eV (77%) in HSE06-D3(BJ), 0.21 eV (62%) in rev-vdW-DF2, 0.19 eV (57%) in RPBE. An apparent activation energy of sticking is only a rough measure of the saddle's energy from the gas. RPBE has no dispersion term, so can put a state that dispersion binds, as it does a large adsorbed molecule, far too high. The methods' agreement is therefore also counted without it. A value “on a cluster” is a hybrid's on the slab, corrected to the named method on a cluster that is cut from it, and so isn't independent of that hybrid's."], "members": [{"member": "(001)-2×1, at the two atoms of one dimer (bare Ge and bare Ge)", "r²SCAN+rVV10": -0.33, "HSE06-D3(BJ)": -0.45, "rev-vdW-DF2": -0.29, "RPBE": 0.2, "ωB97M-V on a cluster": -0.43}, {"member": "(110), at two bonded surface atoms (bare Ge and bare Ge)", "r²SCAN+rVV10": -0.29, "CCSD(T) on a cluster": -0.33, "HSE06-D3(BJ)": -0.42, "rev-vdW-DF2": -0.25, "RPBE": 0.18, "ωB97M-V on a cluster": -0.38}], "agreement": {"margin": 0.03, "all methods but RPBE and ωB97M-V on a cluster and CCSD(T) on a cluster": {"on_each_member's_sign": {"agree": 2, "disagree": 0}, "on_each_pair's_order": {"agree": 0, "disagree": 0, "too_close_to_tell": 1}}, "all methods": {"on_each_member's_sign": {"agree": 0, "disagree": 2}, "on_each_pair's_order": {"agree": 0, "disagree": 0, "too_close_to_tell": 1}}, "HSE06-D3(BJ) against r²SCAN+rVV10": {"on_each_member's_sign": {"agree": 2, "disagree": 0}, "on_each_pair's_order": {"agree": 0, "disagree": 0, "too_close_to_tell": 1}, "mean_difference": -0.125, "mean_absolute_difference_as_percent_of_the_mean_size": 40.3, "mean_absolute_difference_in_changes_between_members_as_percent_of_their_mean_size": 25.0}, "rev-vdW-DF2 against r²SCAN+rVV10": {"on_each_member's_sign": {"agree": 2, "disagree": 0}, "on_each_pair's_order": {"agree": 1, "disagree": 0}, "mean_difference": 0.04, "mean_absolute_difference_as_percent_of_the_mean_size": 12.9, "mean_absolute_difference_in_changes_between_members_as_percent_of_their_mean_size": 0.0}, "RPBE against r²SCAN+rVV10": {"on_each_member's_sign": {"agree": 0, "disagree": 2}, "on_each_pair's_order": {"agree": 0, "disagree": 0, "too_close_to_tell": 1}, "mean_difference": 0.5, "mean_absolute_difference_as_percent_of_the_mean_size": 161.3, "mean_absolute_difference_in_changes_between_members_as_percent_of_their_mean_size": 150.0}, "ωB97M-V on a cluster against r²SCAN+rVV10": {"on_each_member's_sign": {"agree": 2, "disagree": 0}, "on_each_pair's_order": {"agree": 1, "disagree": 0}, "mean_difference": -0.095, "mean_absolute_difference_as_percent_of_the_mean_size": 30.6, "mean_absolute_difference_in_changes_between_members_as_percent_of_their_mean_size": 25.0}}}, {"quantity": "the reaction energy, in eV", "methods_and_checks": ["Plane-wave PAW DFT on slabs in the DFT code, with no zero-point terms. A learned potential proposed the structures, r²SCAN+rVV10 converged them, and any other method is a single point on those. This sort of step missed our check against measurements. Against 3 measured activation energies of hydrides' and HCl's sticking on Si(001) and Ge(001), with zero-point terms added and the lowest of our mechanisms for each, r²SCAN+rVV10 was off by 0.33 eV on average (98% of their mean size), and too low in each. On the same structures the error was 0.26 eV (77%) in HSE06-D3(BJ), 0.21 eV (62%) in rev-vdW-DF2, 0.19 eV (57%) in RPBE. An apparent activation energy of sticking is only a rough measure of the saddle's energy from the gas. RPBE has no dispersion term, so can put a state that dispersion binds, as it does a large adsorbed molecule, far too high. The methods' agreement is therefore also counted without it. A value “on a cluster” is a hybrid's on the slab, corrected to the named method on a cluster that is cut from it, and so isn't independent of that hybrid's."], "members": [{"member": "(001)-2×1, at the two atoms of one dimer (bare Ge and bare Ge)", "r²SCAN+rVV10": -1.7, "HSE06-D3(BJ)": -1.79, "rev-vdW-DF2": -1.3, "RPBE": -0.98, "ωB97M-V on a cluster": -1.77}, {"member": "(110), at two bonded surface atoms (bare Ge and bare Ge)", "r²SCAN+rVV10": -1.62, "CCSD(T) on a cluster": -1.71, "HSE06-D3(BJ)": -1.75, "rev-vdW-DF2": -1.2, "RPBE": -0.78, "ωB97M-V on a cluster": -1.7}], "agreement": {"margin": 0.03, "all methods but RPBE and ωB97M-V on a cluster and CCSD(T) on a cluster": {"on_each_member's_sign": {"agree": 2, "disagree": 0}, "on_each_pair's_order": {"agree": 1, "disagree": 0}}, "all methods": {"on_each_member's_sign": {"agree": 2, "disagree": 0}, "on_each_pair's_order": {"agree": 1, "disagree": 0}}, "HSE06-D3(BJ) against r²SCAN+rVV10": {"on_each_member's_sign": {"agree": 2, "disagree": 0}, "on_each_pair's_order": {"agree": 1, "disagree": 0}, "mean_difference": -0.11, "mean_absolute_difference_as_percent_of_the_mean_size": 6.6, "mean_absolute_difference_in_changes_between_members_as_percent_of_their_mean_size": 50.0}, "rev-vdW-DF2 against r²SCAN+rVV10": {"on_each_member's_sign": {"agree": 2, "disagree": 0}, "on_each_pair's_order": {"agree": 1, "disagree": 0}, "mean_difference": 0.41, "mean_absolute_difference_as_percent_of_the_mean_size": 24.7, "mean_absolute_difference_in_changes_between_members_as_percent_of_their_mean_size": 25.0}, "RPBE against r²SCAN+rVV10": {"on_each_member's_sign": {"agree": 2, "disagree": 0}, "on_each_pair's_order": {"agree": 1, "disagree": 0}, "mean_difference": 0.78, "mean_absolute_difference_as_percent_of_the_mean_size": 47.0, "mean_absolute_difference_in_changes_between_members_as_percent_of_their_mean_size": 150.0}, "ωB97M-V on a cluster against r²SCAN+rVV10": {"on_each_member's_sign": {"agree": 2, "disagree": 0}, "on_each_pair's_order": {"agree": 1, "disagree": 0}, "mean_difference": -0.075, "mean_absolute_difference_as_percent_of_the_mean_size": 4.5, "mean_absolute_difference_in_changes_between_members_as_percent_of_their_mean_size": 12.5}}}]}